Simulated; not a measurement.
{"formula": "Ra2NbVO6", "space_group": "I4/mmm", "property": "electric field gradients and quadrupole couplings", "method": {"name": "r²SCAN+U (U = 1 eV on V)", "program": "dft", "known_error": "In our tests on 74 crystals, none a known magnet or with a U, 83 quadrupole couplings lay typically 10% from the measured ones, but small ones can be far off, and in four salts with nearly degenerate d orbitals Fe's Mössbauer splittings were mostly 1.6 to 3 times too large."}, "notes": ["The gradients are for atoms at rest. Vzz is the tensor's principal value of largest size. A coupling is the size of eQVzz/h, for the isotope's tabulated quadrupole moment Q (Stone, IAEA, INDC(NDS)-0833, 2021). A site's number counts its element's sites in the structure's order.", "We haven't compared a gradient at Ra with measurement, so the known error doesn't cover it.", "The gradients are those of the magnetic state, whose order, uneven filling of the orbitals or slight distortion can give a site a gradient or an asymmetry that the structure's symmetry forbids. Where it makes a site's atoms differ, the largest is given. An NQR line leaves out the hyperfine field of that order, which would split it.", "The values leave out spin–orbit coupling.", "The remaining notes are on the crystal's structure and ground state.", "Nearly all the compounds of Ra from which the hull is built are copies of like elements' compounds, so a missing competing phase is likelier than usual.", "In our tests on oxides, the gap in r²SCAN with a U missed measured ones by 0.5 eV on average, and was about as often too wide as too narrow.", "r²SCAN+U can choose the wrong magnetic order, or give one to a crystal that really has none.", "With a U, an order of the d orbitals can distort a crystal far more than it really does."], "caution": "The crystal's structure or ground state is in some doubt; see the notes after the results.", "values": {"sites": {"Ra": {"Vzz_1e21_V_per_m2": 1.96, "asymmetry": 0.0}, "Nb": {"Vzz_1e21_V_per_m2": -4.35, "asymmetry": 0.0, "Vzz_axis": "along c (towards a neighbouring O)", "isotope": "93Nb", "quadrupole_coupling_size_MHz": 33.7, "highest_NQR_line_MHz": 5.61}, "V": {"Vzz_1e21_V_per_m2": -6.77, "asymmetry": 0.0, "isotope": "51V", "quadrupole_coupling_size_MHz": 8.51, "highest_NQR_line_MHz": 1.82}, "O1": {"Vzz_1e21_V_per_m2": 3.21, "asymmetry": 0.0, "isotope": "17O", "quadrupole_coupling_size_MHz": 1.99, "highest_NQR_line_MHz": 0.596}, "O2": {"Vzz_1e21_V_per_m2": 3.39, "asymmetry": 0.65, "isotope": "17O", "quadrupole_coupling_size_MHz": 2.1, "highest_NQR_line_MHz": 0.589}}}, "structure": {"cell": {"a": 5.756, "c": 8.354}, "sites": [["Ra", "4d", 0, 0.5, 0.25], ["Nb", "2a", 0, 0, 0], ["V", "2b", 0, 0, 0.5], ["O", "4e", 0, 0, 0.24], ["O", "8h", 0.2491, 0.2491, 0]], "relaxed_in": "r²SCAN+U (U = 1 eV on V)", "starting_structure": "a guess, made by putting other elements into another crystal's structure, with its cell estimated from like compounds, by learned potentials and a fit to DFT's volumes"}, "ground_state": {"method": "r²SCAN+U", "program": "dft", "energy_above_hull_meV_per_atom": 18, "magnetic_order": "antiferromagnetic"}, "notes_on_the_results": {"notes": ["By Löwdin's projections, Nb's d orbitals hold 3.10 electrons, and dxy + dx²−y² − (dxz + dyz)/2 − dz² is −0.07, with z along the axis of Vzz. These counts move charge from anions to cations, so they compare only between sites with like neighbours, and to about 0.03 electron. A positive imbalance makes Vzz more positive, but uneven p orbitals, which aren't counted, often outweigh it.", "The remaining notes are on the crystal's structure and ground state.", "The crystal's relaxation began in space group Fm-3m with 10 atoms in the primitive cell, and didn't keep that symmetry.", "The lowest calculated mixture of competing phases rests on the fitted energy of V, with which that metal's compounds are usually off by 0.1 eV for each of its atoms, and seldom by over 0.3. Alloys and other metal-rich compounds of V are left out in r²SCAN+U, and one of them might lower the mixture.", "Against the structure on which the magnetic orders were first compared, the lowest one's relaxation strains the crystal by up to 1.8% and shifts atoms by up to 0.05 Å.", "The electrons with a U may settle in several states, and this is the lowest that a search found in this cell."]}, "run_times": {"this_property": ["r²SCAN+U single point with electric field gradients (20 atoms, 216 k-points, spin-polarised): 22 s on 16 vCPUs (AMD EPYC).", "r²SCAN+U single point (20 atoms, 216 k-points, spin-polarised): 48 s on 16 vCPUs (Intel Xeon).", "Together these used 19 vCPU-minutes."]}}